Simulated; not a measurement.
{"material": "amorphous Mg₀.₆Hf₀.₄O₁.₄ on monolayer MoS₂", "family": "amorphous insulators on monolayer channels", "design": {"channel": "MoS2", "host": "Mg", "guest": "Hf", "share": 0.4, "nitrogen": 0}, "what": "one periodic stack of amorphous Mg₀.₆Hf₀.₄O₁.₄ and monolayer MoS₂, with two interfaces", "formula": "Hf21Mg31Mo12H8O77S24", "method": "A stack is periodic, with one perfect trigonal prismatic sheet of 12 formula units between the two faces of a film of the insulator. The film was melted and quenched alone by the learned potential PET-MAD, with every mass set to 25 u, and four hydrogens on each face, which extra anions balance (two H₂O in an oxide). Restraints kept it within 21 Å, the anions apart, and each hydrogen on an anion near its face. That potential, with D3's dispersion, laid the sheet on the film and set the stack's height. Then r²SCAN+rVV10 relaxed its atoms for up to about eight steps at Γ, and r²SCAN at one other k-point lined up the sheet and the film's middle by the potentials at their atoms. The insulator's edges are medians over 6 cells of the glass alone, which PET-MAD quenched and r²SCAN relaxed. They are from PBE0 with 1/ε∞ of exact exchange, in one snapshot of PET-MAD's zero-point and 300 K vibrations. The sheet is cut from the 2H crystal, as r²SCAN+rVV10 relaxes that. Its edges are the free sheet's in HSE06, each moved as spin–orbit coupling moves r²SCAN's. The code is our DFT code, but for the crystal, the spin–orbit shifts and the glass's ε∞, which are VASP's.", "check_against_measurements": {"summary": "This method failed its check, against 20 barriers for holes by photoemission on MoS₂ and WS₂ of one or more layers. A change of insulator was 1.31 eV off (root mean square), where 0.5 was allowed and predicting no change gives 1.28. The values were 1.0 eV off, and the worst, one each of TiO₂ and ZnO, 2.5 eV. Three changes of channel on silica were 0.95 eV off, against 0.57. Six conduction edges by internal photoemission were from 0.4 eV too low to 1.4 eV too high. These figures are from before hydrogen was tethered to the anions in the melt. The channel's gap, which the barrier for electrons subtracts, is unchecked, as are the density, the permittivity and the bonds.", "properties": {}}, "caveats": ["The barriers rest on the dipoles of the film's faces, which the potential and the assumed amount of hydrogen set, and the standard errors leave that out. The potential feels no long-range field, and nothing keeps a film unpolarised. So a stack's barriers are for the film's middle, between faces whose own can differ by 2 eV. An insulator that is grown on a sheet may meet it quite differently, and its screening of the sheet's gap isn't included.", "A stack has a gap if r²SCAN gives it over 0.3 eV at its one k-point. The others are averaged in, and the mean is unsound if they are the majority.", "By our own rule, a cell is partly crystallised if its cations' strongest Bragg peak is over half a perfect crystal's. Glassy ones have 0.15 to 0.4 of it, and some lie between.", "The hybrid's gaps of these glasses can miss those of real films by about 2 eV either way. Silica's is 9.9 eV against a measured 8.9 (Afanas'ev and Stesmans, 2000).", "The quick quench leaves defects in some films, such as molecules of water, or silicon with under four anions."], "this_stack": {"electron_barrier_ev": 2.538, "hole_barrier_ev": 1.582, "r2scan_gap_at_one_k_point_ev": 1.688}, "mean_of_all_stacks": {"electron_barrier_ev": 3.024, "hole_barrier_ev": 1.099, "percent_with_a_gap": 100.0}, "partly_crystallised": false, "strongest_bragg_peak_of_the_cations": 0.329, "closest_pair_across_without_hydrogen": {"atoms": "S–O", "angstrom": 2.77}, "hydrogens_on_no_anion": 0, "oxygens_with_two_or_more_hydrogens": 0, "quench_ps": 15.0, "structure_from_learned_potential": {"lattice_angstrom": [[11.0, 0.0, 0.0], [-5.5, 9.526, 0.0], [0.0, 0.0, 25.483]], "sites_fractional": [["Mo", 0.1559, 0.6628, 0.0615], ["S", 0.8238, 0.3298, 0.0004], ["S", 0.8237, 0.3318, 0.1225], ["Mo", 0.3247, 0.9984, 0.0615], ["S", 0.9899, 0.6637, 0.0001], ["S", 0.9876, 0.662, 0.1218], ["Mo", 0.1565, 0.1645, 0.0622], ["S", 0.8236, 0.8317, 0.0005], ["S", 0.8232, 0.8306, 0.1226], ["Mo", 0.3212, 0.4951, 0.0619], ["S", 0.9899, 0.1641, 0.0011], ["S", 0.9896, 0.1646, 0.1231], ["Mo", 0.4911, 0.8324, 0.0617], ["S", 0.1562, 0.4963, 0.0006], ["S", 0.1562, 0.4977, 0.123], ["Mo", 0.4898, 0.3307, 0.0616], ["S", 0.157, 0.9979, 0.0013], ["S", 0.1564, 0.9964, 0.1226], ["Mo", 0.658, 0.6636, 0.0612], ["S", 0.3229, 0.33, 0.001], ["S", 0.3235, 0.3308, 0.1231], ["Mo", 0.8233, 0.9977, 0.0619], ["S", 0.4887, 0.6635, 0.0021], ["S", 0.4911, 0.6631, 0.1215], ["Mo", 0.6575, 0.1645, 0.0618], ["S", 0.3239, 0.8312, 0.0006], ["S", 0.3225, 0.8311, 0.1218], ["Mo", 0.8223, 0.4961, 0.0608], ["S", 0.4912, 0.1649, 0.0007], ["S", 0.491, 0.1653, 0.1225], ["Mo", 0.9889, 0.8294, 0.0615], ["S", 0.6557, 0.4966, 1.0], ["S", 0.6572, 0.4973, 0.1222], ["Mo", 0.99, 0.3308, 0.0619], ["S", 0.6577, 0.9984, 0.0008], ["S", 0.6573, 0.9984, 0.1229], ["O", 0.0734, 0.5567, 0.7601], ["Hf", 0.5118, 0.6511, 0.4408], ["Hf", 0.1962, 0.4525, 0.5029], ["Mg", 0.2944, 0.8008, 0.5712], ["O", 0.4048, 0.0154, 0.2456], ["Mg", 0.1358, 0.1195, 0.4579], ["O", 0.35, 0.6551, 0.7121], ["O", 0.8473, 0.3349, 0.5744], ["Mg", 0.2786, 0.7236, 0.3905], ["O", 0.984, 0.0576, 0.776], ["Mg", 0.5619, 0.3406, 0.4142], ["O", 0.5823, 0.6904, 0.8866], ["O", 0.417, 0.5518, 0.5165], ["Mg", 0.8892, 0.3743, 0.7627], ["O", 0.9423, 0.9157, 0.5855], ["Mg", 0.6965, 0.3766, 0.5352], ["O", 0.1573, 0.8026, 0.6928], ["O", 0.6799, 0.9096, 0.7023], ["Mg", 0.8157, 0.8843, 0.7529], ["O", 0.1322, 0.7335, 0.2159], ["O", 0.4367, 0.9505, 0.7338], ["O", 0.4688, 0.2308, 0.6927], ["Mg", 0.2514, 0.3762, 0.399], ["O", 0.2579, 0.3138, 0.4777], ["Mg", 0.6641, 0.5591, 0.3465], ["O", 0.3926, 0.0108, 0.6197], ["Hf", 0.8758, 0.1966, 0.527], ["O", 0.2284, 0.3721, 0.3202], ["O", 0.7761, 0.4802, 0.4008], ["Hf", 0.594, 0.9706, 0.3544], ["O", 0.5657, 0.5092, 0.7024], ["Mg", 0.5596, 0.2295, 0.6247], ["Hf", 0.5394, 0.6816, 0.6974], ["O", 0.8752, 0.2152, 0.7247], ["O", 0.9771, 0.9313, 0.3376], ["Mg", 0.5844, 0.0177, 0.596], ["Hf", 0.2602, 0.7314, 0.7627], ["O", 0.9749, 0.0908, 0.5054], ["O", 0.8006, 0.4741, 0.7209], ["O", 0.2125, 0.0628, 0.7491], ["O", 0.9508, 0.1176, 0.2703], ["Mg", 0.4271, 0.3769, 0.5224], ["O", 0.1123, 0.7666, 0.3147], ["O", 0.2312, 0.3242, 0.6927], ["O", 0.7867, 0.0087, 0.3777], ["O", 0.4094, 0.5497, 0.6297], ["Hf", 0.0263, 0.8405, 0.6353], ["O", 0.0766, 0.1848, 0.3973], ["O", 0.1768, 0.9777, 0.4254], ["Hf", 0.5344, 0.6903, 0.5724], ["O", 0.1831, 0.8412, 0.8122], ["O", 0.3783, 0.9324, 0.343], ["Hf", 0.2807, 0.8022, 0.2652], ["O", 0.4982, 0.8435, 0.4242], ["Hf", 0.6823, 0.6548, 0.8324], ["O", 0.6099, 0.8479, 0.3034], ["O", 0.6101, 0.4124, 0.5992], ["Hf", 0.5306, 0.0309, 0.4735], ["O", 0.7552, 0.0204, 0.5723], ["O", 0.9199, 0.8141, 0.4685], ["O", 0.3308, 0.2507, 0.5818], ["O", 0.5635, 0.3324, 0.3339], ["O", 0.5308, 0.541, 0.284], ["Mg", 0.8656, 0.8879, 0.4036], ["O", 0.1514, 0.054, 0.8772], ["Mg", 0.9019, 0.2714, 0.6468], ["O", 0.275, 0.1355, 0.3181], ["O", 0.9499, 0.3817, 0.3721], ["Mg", 0.1017, 0.1668, 0.3211], ["Mg", 0.955, 0.4985, 0.434], ["Mg", 0.7731, 0.6064, 0.4594], ["O", 0.1726, 0.0342, 0.5234], ["Mg", 0.9724, 0.6302, 0.2611], ["O", 0.7452, 0.1296, 0.4661], ["Hf", 0.1128, 0.8339, 0.4845], ["Hf", 0.663, 0.0828, 0.7242], ["Mg", 0.1055, 0.4559, 0.3144], ["O", 0.1725, 0.0518, 0.6473], ["O", 0.8815, 0.7966, 0.8162], ["O", 0.394, 0.7244, 0.2254], ["Hf", 0.9945, 0.5498, 0.576], ["O", 0.4626, 0.468, 0.3946], ["Mg", 0.2238, 0.4886, 0.6651], ["Mg", 0.4057, 0.3655, 0.6496], ["O", 0.5075, 0.1418, 0.4247], ["Mg", 0.9967, 0.5927, 0.696], ["O", 0.597, 0.4301, 0.4847], ["O", 0.3517, 0.7232, 0.8256], ["Mg", 0.4477, 0.6587, 0.2858], ["O", 0.6156, 0.4594, 0.816], ["O", 0.6516, 0.7565, 0.5044], ["O", 0.6671, 0.1608, 0.3235], ["O", 0.6762, 0.7274, 0.6304], ["O", 0.4714, 0.8194, 0.5871], ["O", 0.9472, 0.4419, 0.2742], ["Mg", 0.7139, 0.5638, 0.6469], ["Mg", 0.8195, 0.9486, 0.3048], ["Hf", 0.611, 0.3713, 0.7482], ["O", 0.6934, 0.7025, 0.4022], ["O", 0.3346, 0.9154, 0.507], ["Hf", 0.3212, 0.0151, 0.6942], ["Mg", 0.8434, 0.8948, 0.5204], ["Hf", 0.1641, 0.9439, 0.3497], ["O", 0.1169, 0.6976, 0.4343], ["O", 0.0449, 0.48, 0.6479], ["O", 0.2894, 0.5625, 0.4309], ["Mg", 0.9092, 0.204, 0.4075], ["O", 0.1871, 0.5983, 0.5503], ["Mg", 0.3989, 0.3555, 0.3174], ["Hf", 0.0867, 0.1304, 0.7064], ["Hf", 0.0824, 0.9629, 0.8119], ["O", 0.6701, 0.2324, 0.7736], ["Hf", 0.112, 0.137, 0.5758], ["O", 0.9079, 0.6268, 0.6327], ["O", 0.9793, 0.1357, 0.6418], ["O", 0.0927, 0.3106, 0.5635], ["O", 0.9208, 0.879, 0.692], ["O", 0.6266, 0.72, 0.7713], ["O", 0.9997, 0.3642, 0.474], ["Mg", 0.4681, 0.1344, 0.312], ["O", 0.5645, 0.1551, 0.5426], ["O", 0.7955, 0.5602, 0.2955], ["Mg", 0.8128, 0.9405, 0.6363], ["Hf", 0.7921, 0.3852, 0.3271], ["O", 0.674, 0.1546, 0.6535], ["O", 0.2804, 0.6514, 0.3184], ["Mg", 0.3504, 0.0796, 0.5536], ["O", 0.1054, 0.7792, 0.5694], ["O", 0.8878, 0.5489, 0.5101], ["H", 0.5976, 0.5443, 0.2587], ["H", 0.4495, 0.7691, 0.195], ["H", 0.4046, 0.0472, 0.2104], ["H", 0.9318, 0.1803, 0.2506], ["H", 0.1583, 0.059, 0.9149], ["H", 0.217, 0.8356, 0.8466], ["H", 0.5553, 0.6869, 0.923], ["H", 0.4173, 0.7082, 0.8456]]}, "structure_after_r2scan": {"lattice_angstrom": [[11.0, 0.0, 0.0], [-5.5, 9.526, 0.0], [0.0, 0.0, 25.483]], "sites_fractional": [["Mo", 0.1132, 0.5763, 0.0607], ["S", 0.7804, 0.2434, 0.9993], ["S", 0.7795, 0.2427, 0.122], ["Mo", 0.2789, 0.9083, 0.0601], ["S", 0.9464, 0.5763, 0.9996], ["S", 0.9466, 0.5756, 0.1224], ["Mo", 0.1126, 0.0753, 0.0605], ["S", 0.7806, 0.7425, 0.9996], ["S", 0.7796, 0.7428, 0.1222], ["Mo", 0.2788, 0.409, 0.0608], ["S", 0.9463, 0.076, 0.9992], ["S", 0.9465, 0.0756, 0.122], ["Mo", 0.4458, 0.7431, 0.0599], ["S", 0.1125, 0.4091, 0.9995], ["S", 0.1129, 0.4095, 0.1223], ["Mo", 0.4463, 0.2433, 0.0602], ["S", 0.1119, 0.9082, 0.9993], ["S", 0.114, 0.9094, 0.1222], ["Mo", 0.6133, 0.576, 0.0607], ["S", 0.279, 0.2426, 0.9994], ["S", 0.2794, 0.2423, 0.1219], ["Mo", 0.7801, 0.9094, 0.0605], ["S", 0.4457, 0.5751, 0.9998], ["S", 0.4459, 0.5767, 0.1218], ["Mo", 0.6136, 0.0767, 0.0602], ["S", 0.2788, 0.7421, 0.9986], ["S", 0.2794, 0.7427, 0.1211], ["Mo", 0.7797, 0.4095, 0.0607], ["S", 0.4463, 0.0763, 0.999], ["S", 0.4461, 0.076, 0.1208], ["Mo", 0.9467, 0.7426, 0.0612], ["S", 0.6135, 0.41, 0.9992], ["S", 0.6127, 0.4092, 0.1221], ["Mo", 0.9462, 0.2426, 0.0608], ["S", 0.6138, 0.9102, 0.999], ["S", 0.6131, 0.9099, 0.1212], ["O", 0.085, 0.5819, 0.7602], ["Hf", 0.5245, 0.6725, 0.4418], ["Hf", 0.2078, 0.4751, 0.5032], ["Mg", 0.3064, 0.8242, 0.5721], ["O", 0.4136, 0.0339, 0.2481], ["Mg", 0.1467, 0.1419, 0.4584], ["O", 0.3613, 0.6795, 0.7123], ["O", 0.8581, 0.3586, 0.5744], ["Mg", 0.2928, 0.7455, 0.3908], ["O", 0.9937, 0.0818, 0.7774], ["Mg", 0.5722, 0.3653, 0.4147], ["O", 0.5915, 0.7126, 0.8884], ["O", 0.4273, 0.5745, 0.5177], ["Mg", 0.9018, 0.399, 0.7628], ["O", 0.9529, 0.9388, 0.586], ["Mg", 0.7088, 0.402, 0.5354], ["O", 0.1698, 0.8265, 0.6931], ["O", 0.691, 0.9337, 0.7031], ["Mg", 0.827, 0.9077, 0.7536], ["O", 0.1444, 0.7444, 0.2128], ["O", 0.4477, 0.976, 0.7345], ["O", 0.4794, 0.2554, 0.6934], ["Mg", 0.263, 0.3987, 0.399], ["O", 0.2698, 0.3361, 0.4782], ["Mg", 0.6775, 0.5828, 0.3465], ["O", 0.4025, 0.0343, 0.6201], ["Hf", 0.887, 0.2204, 0.527], ["O", 0.2398, 0.3917, 0.3197], ["O", 0.7874, 0.5039, 0.4001], ["Hf", 0.6058, 0.9881, 0.3548], ["O", 0.5769, 0.5335, 0.7036], ["Mg", 0.5687, 0.2537, 0.6249], ["Hf", 0.5509, 0.7058, 0.6978], ["O", 0.8865, 0.2391, 0.7246], ["O", 0.9889, 0.9525, 0.3379], ["Mg", 0.5951, 0.0417, 0.5963], ["Hf", 0.2718, 0.7567, 0.7622], ["O", 0.9857, 0.1141, 0.5057], ["O", 0.8111, 0.4974, 0.7202], ["O", 0.2212, 0.0857, 0.7496], ["O", 0.9616, 0.1398, 0.271], ["Mg", 0.4387, 0.4, 0.5232], ["O", 0.1201, 0.7883, 0.3107], ["O", 0.2417, 0.3474, 0.6936], ["O", 0.7983, 0.03, 0.378], ["O", 0.421, 0.5725, 0.6304], ["Hf", 0.0379, 0.8648, 0.6353], ["O", 0.0875, 0.2075, 0.3977], ["O", 0.1865, 0.9992, 0.4258], ["Hf", 0.5453, 0.713, 0.5733], ["O", 0.1928, 0.8663, 0.8118], ["O", 0.3858, 0.9471, 0.3448], ["Hf", 0.2891, 0.8195, 0.2647], ["O", 0.5121, 0.8654, 0.4246], ["Hf", 0.6941, 0.6798, 0.8332], ["O", 0.6209, 0.8663, 0.3033], ["O", 0.6224, 0.4378, 0.5996], ["Hf", 0.5416, 0.056, 0.4733], ["O", 0.7668, 0.046, 0.573], ["O", 0.9316, 0.8368, 0.4692], ["O", 0.3424, 0.2732, 0.5827], ["O", 0.5752, 0.3527, 0.3338], ["O", 0.5425, 0.5609, 0.2833], ["Mg", 0.878, 0.911, 0.4043], ["O", 0.1716, 0.086, 0.8769], ["Mg", 0.9124, 0.2948, 0.6468], ["O", 0.2859, 0.1539, 0.3198], ["O", 0.9606, 0.4039, 0.3717], ["Mg", 0.1127, 0.1855, 0.3221], ["Mg", 0.9673, 0.522, 0.4337], ["Mg", 0.7859, 0.6299, 0.4596], ["O", 0.1829, 0.0555, 0.5238], ["Mg", 0.9815, 0.645, 0.2588], ["O", 0.7557, 0.1537, 0.466], ["Hf", 0.1243, 0.8558, 0.4848], ["Hf", 0.6742, 0.1073, 0.7246], ["Mg", 0.1143, 0.4733, 0.3135], ["O", 0.1831, 0.0755, 0.6478], ["O", 0.8935, 0.8225, 0.8184], ["O", 0.4171, 0.7563, 0.2237], ["Hf", 0.0062, 0.5739, 0.5763], ["O", 0.4744, 0.4896, 0.3943], ["Mg", 0.2353, 0.5123, 0.6655], ["Mg", 0.4167, 0.3896, 0.6509], ["O", 0.5151, 0.1656, 0.4248], ["Mg", 0.0083, 0.6172, 0.696], ["O", 0.6092, 0.4568, 0.485], ["O", 0.3628, 0.7481, 0.8254], ["Mg", 0.4578, 0.6775, 0.2852], ["O", 0.6328, 0.4872, 0.8168], ["O", 0.6628, 0.7788, 0.5053], ["O", 0.6762, 0.1787, 0.3249], ["O", 0.6877, 0.7513, 0.6313], ["O", 0.4829, 0.842, 0.589], ["O", 0.9537, 0.4554, 0.2729], ["Mg", 0.7257, 0.5868, 0.6481], ["Mg", 0.8314, 0.9684, 0.3047], ["Hf", 0.623, 0.3957, 0.7488], ["O", 0.7057, 0.7253, 0.4027], ["O", 0.3467, 0.9373, 0.5071], ["Hf", 0.332, 0.0397, 0.6946], ["Mg", 0.8549, 0.9177, 0.5209], ["Hf", 0.1746, 0.9614, 0.3503], ["O", 0.129, 0.7224, 0.4327], ["O", 0.0563, 0.5039, 0.648], ["O", 0.3025, 0.5854, 0.4311], ["Mg", 0.9205, 0.2266, 0.4078], ["O", 0.1982, 0.6217, 0.5502], ["Mg", 0.4108, 0.3756, 0.3172], ["Hf", 0.0963, 0.154, 0.7071], ["Hf", 0.094, 0.9897, 0.8127], ["O", 0.6812, 0.2571, 0.774], ["Hf", 0.1241, 0.1607, 0.5762], ["O", 0.9196, 0.6511, 0.6328], ["O", 0.9907, 0.159, 0.6421], ["O", 0.1045, 0.3345, 0.5639], ["O", 0.9327, 0.9033, 0.6928], ["O", 0.6377, 0.7437, 0.7724], ["O", 0.0117, 0.3873, 0.4737], ["Mg", 0.4775, 0.1518, 0.3156], ["O", 0.5747, 0.1791, 0.5421], ["O", 0.8049, 0.5786, 0.2941], ["Mg", 0.824, 0.9643, 0.6367], ["Hf", 0.8007, 0.4043, 0.3271], ["O", 0.6831, 0.178, 0.6541], ["O", 0.2883, 0.6696, 0.3169], ["Mg", 0.361, 0.1019, 0.5535], ["O", 0.1172, 0.8031, 0.5697], ["O", 0.9014, 0.573, 0.5096], ["H", 0.6131, 0.5645, 0.2597], ["H", 0.4974, 0.8266, 0.2049], ["H", 0.4158, 0.0668, 0.2129], ["H", 0.941, 0.2063, 0.2547], ["H", 0.1871, 0.1374, 0.909], ["H", 0.2312, 0.8644, 0.8458], ["H", 0.5342, 0.6659, 0.9186], ["H", 0.4324, 0.7392, 0.8452]]}, "definitions": "The barrier for holes is the channel's valence edge less the insulator's, and that for electrons is the insulator's conduction edge less the channel's. By our own rule, the glass's valence edge passes over one filled level for every 20 anions, which in oxides usually puts it 0.2 to 0.7 eV under the highest, and with nitrogen can put it further. Its conduction edge passes over up to as many empty levels that are spread over fewer than ten atoms.", "run_times": ["r²SCAN and HSE06 on the channel in our DFT code, 2 runs (3 to 12 atoms): 8 to 30 s each on 16 vCPUs (AMD EPYC, Intel Xeon).", "melt, quench and vibrations of the glass with PET-MAD, 6 runs (113 atoms): 3,678 to 3,972 s each on 4 vCPUs (AMD EPYC).", "r²SCAN relaxation of the glass in our DFT code, 6 runs (113 atoms): 161 to 482 s each on 16 vCPUs (AMD EPYC, Intel Xeon).", "levels of the glass in our DFT code, once with HSE06 and twice with dielectric-dependent PBE0, 6 runs (113 atoms): 420 to 601 s each on 16 vCPUs (AMD EPYC).", "melt and quench of the film with PET-MAD, 16 runs (137 atoms): 1,039 to 3,076 s each on 4 vCPUs (AMD EPYC, Intel Xeon).", "relaxation of the sheet on the film with PET-MAD and D3, 16 runs (173 atoms): 224 to 671 s each on 4 vCPUs (AMD EPYC, Intel Xeon).", "r²SCAN+rVV10 relaxation of the stack in our DFT code, 16 runs (173 atoms): 75 to 170 s each on 16 vCPUs (AMD EPYC, Intel Xeon)."]}